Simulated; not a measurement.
{"formula": "WB4", "space_group": "P6_3/mmc", "property": "the elastic constants, and the bulk, shear and Young's moduli", "method": {"name": "small strains, starting from the crystal as relaxed in RPBE", "program": "our DFT code", "run_in": "RPBE", "as_run": ["Our DFT code strained the relaxed crystal, in RPBE."], "in_general": "The cell is strained slightly along each independent direction, its atoms are relaxed, and the elastic constants are read from the stresses, in the ground state's own method and magnetic order. The moduli are Hill's means for a dense polycrystal at 0 K. They say how a perfect crystal gives at first, and nothing of when it yields or breaks. Our DFT code, VASP or ABINIT gives the forces and stresses, and our own scripts fit the constants to them. Outside our DFT code they also relax the atoms, and they correct VASP's stress for its cutoff.", "caveats": ["Two compounds called WB₄ have this group. This is the stoichiometric one, made under high pressure, and a model of the usual one, which is about WB₄.₂, is calculated apart."]}, "notes": ["Our DFT code strained the relaxed crystal, in RPBE."], "values": {"bulk_modulus_in_GPa": 286, "shear_modulus_in_GPa": 206, "Young's_modulus_in_GPa": 497}, "structure": {"cell": {"a": 2.971, "c": 11.042}, "sites": [["W", "2c", "1/3", "2/3", 0.25], ["B", "4f", "1/3", "2/3", 0.0459], ["B", "4f", "1/3", "2/3", 0.6111]], "relaxed_in": "RPBE", "starting_structure": "a calculated one from the Open Quantum Materials Database"}, "notes_on_the_results": {"notes": ["Elastic constants in GPa (atoms relaxed under strains of about 2%, x along a and y in the plane of a and b): C₁₁ = 539, C₁₂ = 114, C₁₃ = 98.3, C₃₃ = 944, C₄₄ = 150.", "A polycrystal, by Hill's mean: bulk modulus 286 GPa, shear modulus 206 GPa, Young's modulus 497 GPa, Poisson's ratio 0.21."]}, "run_times": {"this_calculation": ["Our DFT code, RPBE relaxation in a fixed cell for the elastic constants, 4 runs (10 atoms, 3,174 k-points): from 4 s (3 steps) to 54 s (6 steps) on 16 vCPUs (AMD EPYC), summing to 2.2 min."]}}